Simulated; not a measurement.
{"formula": "AgZnAsS3", "space_group": "Cc", "property": "second-order optical susceptibility", "method": {"name": "r²SCAN perturbation theory to third order, for the electrons at low frequency with the ions held", "program": "The DFT code, with our own scripts for the figures over directions", "known_error": "In our tests on 17 crystals with gaps over 1.5 eV in r²SCAN, a main entry was typically 15% from the one measured with infrared light and at worst 3 times it, in NaNO₂, and small entries were far rougher."}, "notes": ["The response has local fields but no excitons, and keeps r²SCAN's own gap, which is about 2.4 eV on its k-mesh, though a mesh can miss the band edges.", "d is half of χ⁽²⁾, in Voigt's notation with x along a, y along b and z normal to both. Symmetry, and Kleinman's at low frequency, gives the entries that aren't listed, and all change sign in the inverted crystal.", "A powder's d is Kurtz and Perry's root mean square over orientations, which ignores phase matching. The largest d is a size, without its sign.", "The remaining notes are on the crystal's structure and ground state.", "r²SCAN puts Cu's and Ag's filled d levels too high, so such a compound's gap is typically 0.6 to 1.1 eV too narrow, and can close."], "structure": {"cell": {"a": 6.578, "b": 11.089, "c": 7.619, "beta": 115.04}, "sites": [["Ag", "4a", 0, 0.0425, 0], ["Zn", "4a", 0.0293, 0.2865, 0.5298], ["As", "4a", 0.4974, 0.1364, 0.5012], ["S", "4a", 0.379, 0.3708, 0.1547], ["S", "4a", 0.423, 0.2706, 0.7038], ["S", "4a", 0.4261, 0.0338, 0.1248]], "relaxed_in": "r²SCAN", "starting_structure": "a calculated one from the Alexandria database"}, "values": {"powder_d_pm_per_V": 18.1, "largest_d_with_pump_and_harmonic_polarised_alike_pm_per_V": 23.4, "light_polarised_for_that_d": "at θ = 87° from z and φ = 121° from x", "d_pm_per_V": {"d33": -23.0, "d12": -22.7, "d11": 18.3, "d31": 7.98, "d13": 2.0, "d32": -0.81}, "refractive_indices_for_light_polarised": {"at θ = 38° from z and φ = 0° from x": 2.574, "along b": 2.743, "at θ = 52° from z and φ = 180° from x": 2.818}, "miller_ratio_pm_per_V": 0.07}, "ground_state": {"method": "r²SCAN", "program": "dft", "energy_above_hull_meV_per_atom": 35, "magnetic_order": "none"}, "notes_on_the_results": {"notes": ["Miller's ratio is the powder's d over the cube of the mean linear susceptibility. The run bounds its own numerical error at 0.11 pm/V in an entry of d."]}, "run_times": {"this_property": ["r²SCAN DFPT Raman tensors and χ⁽²⁾ with their ground state (12 atoms, 48 k-points, 5×5×5 k-mesh for the density and further k-points of its own for the field's response): 2.6 min on 16 vCPUs (AMD EPYC)."]}}